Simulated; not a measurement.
{"formula": "InVTe3", "space_group": "P2_1/m", "property": "orbital make-up of the electronic states", "method": {"name": "r²SCAN+rVV10, with Löwdin's projections of the states", "program": "our DFT code", "known_error": "In our tests on 61 crystals, our DFT code and VASP agreed within 0.05 eV on a centre and 1 point on a share nine times in ten, but another choice of orbitals often changes a share by 10 to 60% of itself, and typically moves a centre by 0.1 eV, or by 0.3 for an early metal's d and 0.7 for a metal's p."}, "notes": ["Our DFT code projects the states on free atoms' orbitals, made orthogonal by Löwdin's method, and our own script averages over energy, so counts and shares are approximate.", "A shell's centre is the mean energy of the middle 80% of its filled states, over all its element's atoms, and its marks are the means around their 10% and 90% points. Its count includes its share of the bonds, so a formally empty shell has one too.", "Energies are from the valence-band top, and states are counted down to −17 eV. A shell may have gaps between its marks, so its centre is a mean and needn't be a level. Weight in a distant band can pull a mark far out, and the centre too.", "The shares of the highest filled and the lowest empty state are means over any states that are degenerate with them. Those within 0.3 eV can differ, since a flatter band nearby can outweigh that state.", "The rest of the states lies in shells that aren't named, such as most elements' outer s, or in no orbital, as between the atoms. Most metals' empty p shells aren't projected on, so their neighbours' counts and shares take in part of that weight.", "These states are calculated without spin–orbit coupling, which would split In 5p and Te 5p.", "The remaining notes are on the crystal's structure and ground state.", "Without a U, the gap in r²SCAN+rVV10 of a compound with moments on an open d shell can be several times too narrow.", "r²SCAN+rVV10 can choose the wrong magnetic order, or give one to a crystal that really has none."], "structure": {"cell": {"a": 7.367, "b": 4.179, "c": 9.494, "beta": 94.15}, "sites": [["In", "2e", 0.1745, 0.25, 0.4026], ["V", "2e", 0.4158, 0.25, 0.871], ["Te", "2e", 0.0699, 0.25, 0.6886], ["Te", "2e", 0.5239, 0.25, 0.3199], ["Te", "2e", 0.7474, 0.25, 0.9879]], "relaxed_in": "r²SCAN+rVV10", "starting_structure": "a calculated one from the Alexandria database"}, "values": {"filled_shells": {"In 5s": {"electrons_per_atom": 1.2, "centre_eV": -5.91, "lower_mark_eV": -10.9, "upper_mark_eV": -2.3}, "In 5p": {"electrons_per_atom": 1.7, "centre_eV": null, "lower_mark_eV": null, "upper_mark_eV": -1.3}, "V 3d": {"electrons_per_atom": 3.8, "centre_eV": -1.32, "lower_mark_eV": -3.4, "upper_mark_eV": -0.4}, "Te 5s": {"electrons_per_atom": 1.8, "centre_eV": -11.06, "lower_mark_eV": -12.2, "upper_mark_eV": -7.9}, "Te 5p": {"electrons_per_atom": 4.4, "centre_eV": -2.61, "lower_mark_eV": -5.0, "upper_mark_eV": -0.9}}, "shares_within_0.3_eV_of_the_valence_band_top_percent": {"V 3d": 48, "Te 5p": 44, "In 5p": 2, "Te 5s": 1, "In 5s": 1, "the rest": 3}, "shares_within_0.3_eV_of_the_conduction_band_bottom_percent": {"V 3d": 49, "Te 5p": 31, "In 5s": 10, "In 5p": 4, "Te 5s": 3, "the rest": 3}, "shares_of_the_highest_filled_state_percent": {"V 3d": 46, "Te 5p": 44, "In 5p": 4, "In 5s": 1, "Te 5s": 1, "the rest": 3}, "shares_of_the_lowest_empty_state_percent": {"Te 5p": 37, "V 3d": 29, "In 5s": 20, "Te 5s": 8, "In 5p": 2, "the rest": 4}}, "ground_state": {"method": "r²SCAN+rVV10", "program": "our DFT code", "energy_above_hull_meV_per_atom": 55, "magnetic_order": "antiferromagnetic"}, "notes_on_the_results": {"notes": ["Part of In 5p lies far down, among the s bands, which pull its lower mark down to −11.7 eV, and can pull its centre too, which comes out at −5.04 eV, so neither is given as a value."]}, "run_times": {"this_property": ["Our DFT code, r²SCAN+rVV10 single point with density of states (20 atoms, 63 k-points, 325-point k-mesh for the density of states, spin-polarised): 1.7 min on 16 vCPUs (AMD EPYC)."]}}